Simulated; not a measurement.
{"formula": "K3Ce3UTe8", "space_group": "R-3m", "property": "magnetic ground state among collinear orders", "method": {"name": "r²SCAN+rVV10", "program": "dft", "known_error": "On compounds of Ce, Yb and the actinides in our tests, it told rightly whether a magnet has a net moment or is an antiferromagnet in 29 of 41, and gave moments to 30 of 43 that have no magnetic order. Its competing phases and elements may have used any of our builds. Put on one zero, their energies agreed within 0.13 meV per atom in nine of ten, but about one magnetic run in fifty ended in another state."}, "notes": ["The moments are spins alone, and a site's is that within a sphere whose radius is about 0.4 of its atom's shortest bond.", "r²SCAN leaves the 4f electron of trivalent Ce at the Fermi level, which can make an insulator a metal. A partly filled 4f shell has several states in r²SCAN, and a calculation can end in one that is up to 0.1 eV per atom above the lowest.", "A partly filled 5f shell has several states in r²SCAN, and a calculation can end in one that is up to 0.1 eV per atom above the lowest, with another gap and another ranking of the magnetic orders.", "The moments on uranium are the spins alone, without the orbital moment, which opposes the spin and is usually as large or larger. The real moments on uranium, and their order, may be quite different, or they may vanish.", "The fillings of the 5f orbitals in these states weren't compared, so some of the difference between them may not be a coupling of the spins.", "Spin–orbit coupling, which is left out, splits the 5f bands of uranium, and may change the band gap markedly.", "Beside the open 4f shell of trivalent Ce, Eu or Yb, the gap in r²SCAN+rVV10 usually opens at the 4f levels, and was 4 to 8 times too narrow in our tests on five oxides.", "The moment on Ce is the spin alone, without the orbital moment, which opposes the spin and is usually larger."], "caution": "Some of these results are doubtful; see the notes after them.", "values": {"magnetic_order": "antiferromagnetic", "kind_of_order_is_decided_in_this_method": false, "net_moment_μB_per_formula_unit": 0.0, "site_moments_μB": {"Ce": [1.04, -1.04], "U": [2.18, -2.18]}, "list_of_orders_from_another_structure_or_filling": [{"order": "spins opposed in none of the Ce–Ce pairs at 4.59 Å, all at 8.56 Å and none of the Ce–U pairs at 4.59 Å", "energy_meV_per_magnetic_atom": -1.6}, {"order": "parallel spins", "energy_meV_per_magnetic_atom": 0}, {"order": "Ce opposed to U (spins opposed in none of the Ce–Ce pairs at 4.59 Å, none at 8.56 Å and all of the Ce–U pairs at 4.59 Å)", "energy_meV_per_magnetic_atom": 7.0}]}, "structure": {"cell": {"a": 9.187, "c": 24.408}, "sites": [["K", "9d", 0.5, 0, 0.5], ["Ce", "9e", 0.5, 0, 0], ["U", "3a", 0, 0, 0], ["Te", "6c", 0, 0, 0.2602], ["Te", "18h", 0.1618, 0.8382, 0.0706]], "relaxed_in": "r²SCAN+rVV10", "starting_structure": "a calculated one from the Alexandria database"}, "ground_state": {"method": "r²SCAN+rVV10", "program": "dft", "energy_above_hull_meV_per_atom": 37}, "notes_on_the_results": {"notes": ["Its opposed spins lie so far apart that its lead over parallel ones probably comes from another filling of the orbitals, and not from their coupling, so the kind of order isn't decided.", "By their coarse meshes of k-points, the list's energies can be several meV off.", "The runs in the list of orders had another structure, spin state or filling of the orbitals than the ground state, so their energies don't measure the coupling of its spins.", "U spins are parallel out to 9.19 Å, and opposed in all of the U–U pairs at 9.71 Å and in all at 13.37 Å. Ce spins are parallel out to 7.96 Å, and opposed in all of the Ce–Ce pairs at 8.56 Å and in none at 9.19 Å.", "This is the lowest state found from 17 collinear starts. The list's distances and energies, per Ce or U atom, are from rougher runs with fewer k-points, on one structure close to the final one. The order that ends lowest has none of Ce–Ce at 4.59 Å, all at 8.56 Å and all of Ce–U at 4.59 Å opposed. With the two compared states relaxed and with the full k-points, this state lies 22 meV per Ce or U atom below parallel spins. The list leaves out further states, from +7.5 up.", "Parallel spins gain 33 meV per Ce or U atom on leaving the crystal's symmetry, under which the electrons share a degenerate level's orbitals equally. That comes from filling some of those orbitals rather than others, together with the distortion, and mostly from the filling if the atoms hardly move. The comparison of the orders allows for it.", "Spin–orbit coupling, which the search of orders leaves out, splits an f shell's levels by itself, so the real crystal may gain nothing by distorting.", "A distortion to a lower symmetry shifts atoms by up to 0.01 Å, which is averaged out in the structure that is given. Before that averaging, U has 6 Te (2 at 3.08 and 4 at 3.11 Å).", "Its bands and formation energy have no values with spin–orbit coupling, since the run with it ended with other moments than the run without, which may or may not be the coupling's doing.", "The sizes of their spin moments in μB with the coupling, and in brackets without it, are: Ce 1.02 (1.03), U 2.01 (2.18)."]}}